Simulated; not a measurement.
{"formula": "Pd2MnSb", "space_group": "Fm-3m", "property": "plasma frequency and Fermi velocity", "method": {"name": "r²SCAN", "program": "The DFT code and BoltzTraP2 26.3.1", "known_error": "In our tests on 28 metals, its plasma frequencies missed the measured ones by 13% in the median and were mostly too high, most of all in the magnets Fe and FeSn, at 1.7 and 2.6 times the measured."}, "notes": ["BoltzTraP2 interpolated the bands from 120 irreducible k-points. The sums over the Fermi surface are at 300 K, without spin–orbit coupling. The plasma frequency is Drude's, unscreened. All electrons are taken to have one mean free path λ, which isn't calculated. Correlations that make electrons heavier are left out.", "These are the figures of the magnetic order that is given, and can change much with that order.", "The remaining notes are on the crystal's structure and ground state.", "r²SCAN can give a metal moments that are too large, or that the real one lacks, and can choose the wrong order."], "structure": {"cell": {"a": 6.439}, "sites": [["Pd", "8c", 0.25, 0.25, 0.25], ["Mn", "4a", 0, 0, 0], ["Sb", "4b", 0.5, 0.5, 0.5]], "relaxed_in": "r²SCAN", "starting_structure": "a measured one from the Crystallography Open Database"}, "values": {"plasma_frequency_eV": 5.27, "rms_fermi_velocity_1e5_m_per_s": 7.27, "resistivity_times_mean_free_path_1e-16_ohm_m2": 13.9, "spin_polarisation_of_current_percent": 45}, "ground_state": {"method": "r²SCAN", "program": "dft", "energy_above_hull_meV_per_atom": 40, "magnetic_order": "ferromagnetic"}, "notes_on_the_results": {"notes": ["The mean plasma frequency is 4.48 eV for the majority spin and 2.77 eV for the minority spin, which add in squares. In these sums the two spins have 0.15 and 0.19 states per eV and atom, with root-mean-square velocities of 9.26 and 5.14 × 10⁵ m/s. With one relaxation time, the current's spin polarisation is 45%, in favour of the majority spin."]}, "run_times": {"this_property": ["r²SCAN single point with band energies, 2 runs (4 atoms, 15×15×15 k-mesh, spin-polarised): 21 s (bands at 47 k-points) and 27 s (bands at 120 k-points) on 4 vCPUs (AMD EPYC).", "r²SCAN single point with band energies (4 atoms, 15×15×15 k-mesh, bands at 320 k-points, spin-polarised): 26 s on 16 vCPUs (AMD EPYC).", "BoltzTraP2, band interpolation and Boltzmann transport, 2 runs (4 atoms, 7 bands): 9 s (120 irreducible k-points) and 10 s (47 irreducible k-points) on 4 vCPUs (AMD EPYC).", "Together these used 11 vCPU-minutes."]}}